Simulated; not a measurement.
{"formula": "MnAgAu2", "space_group": "I-4m2", "property": "plasma frequency and Fermi velocity", "method": {"name": "r²SCAN", "program": "The DFT code and BoltzTraP2 26.3.1", "known_error": "In our tests on 28 metals, its plasma frequencies missed the measured ones by 13% in the median and were mostly too high, most of all in the magnets Fe and FeSn, at 1.7 and 2.6 times the measured."}, "notes": ["BoltzTraP2 interpolated the bands from 1602 irreducible k-points. The sums over the Fermi surface are at 300 K, without spin–orbit coupling, averaged over magnetic domains. The plasma frequency is Drude's, unscreened. All electrons are taken to have one mean free path λ, which isn't calculated. Correlations that make electrons heavier are left out.", "These are the figures of the magnetic order that is given, and can change much with that order.", "The remaining notes are on the crystal's structure and ground state.", "A non-collinear magnetic order, of which none was calculated, may be lower.", "r²SCAN can give a metal moments that are too large, or that the real one lacks, and can choose the wrong order."], "caution": "The crystal's structure or ground state is in some doubt; see the notes after the results.", "values": {"plasma_frequency_eV": 4.78, "rms_fermi_velocity_1e5_m_per_s": 6.84, "resistivity_times_mean_free_path_1e-16_ohm_m2": 15.9, "lowest_plasma_frequency_eV": 4.61, "highest_plasma_frequency_eV": 5.11, "resistivity_times_mean_free_path_along_best_axis_1e-16_ohm_m2": 13.9, "resistivity_times_mean_free_path_along_worst_axis_1e-16_ohm_m2": 17.2}, "structure": {"cell": {"a": 4.04, "c": 8.292}, "sites": [["Mn", "2a", 0, 0, 0], ["Ag", "2c", 0, 0.5, 0.25], ["Au", "2b", 0, 0, 0.5], ["Au", "2d", 0, 0.5, 0.75]], "relaxed_in": "r²SCAN", "starting_structure": "a calculated one from the Alexandria database"}, "ground_state": {"method": "r²SCAN", "program": "dft", "energy_above_hull_meV_per_atom": 48, "magnetic_order": "antiferromagnetic"}, "notes_on_the_results": {"notes": ["The plasma frequency is 4.61 eV in the ab plane and 5.11 along c, with a root mean square of 4.78. On their own k-mesh, these sums have 0.32 states per eV and atom at the Fermi level.", "The resistivity times λ is 17.2 × 10⁻¹⁶ Ω m² in the ab plane and 13.9 along c, with a harmonic mean of 15.9.", "The remaining notes are on the crystal's structure and ground state.", "In its magnetic order, a distortion strains the crystal by up to 0.3%, which is averaged out in the structure that is given."]}, "run_times": {"this_property": ["r²SCAN single point with band energies, 17 runs (16 atoms, 1,152 k-points, spin-polarised): from 80 s (bands at 88 k-points) to 7.9 min (bands at 213 k-points) on 16 vCPUs, summing to 49 min.", "BoltzTraP2, band interpolation and Boltzmann transport, 4 runs (16 atoms, 18 bands): from 9 s (88 irreducible k-points) to 21 s (1,602 irreducible k-points) on 4 vCPUs (Intel Xeon), summing to 64 s.", "Together these used 13 vCPU-hours."]}}